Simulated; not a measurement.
{"material": "amorphous Zr₀.₆Sm₀.₄O₁.₈ on 4H-SiC", "family": "amorphous insulators on GaN and silicon carbide", "design": {"channel": "4H-SiC", "host": "Zr", "guest": "Sm", "share": 0.4, "nitrogen": 0}, "what": "one cell of amorphous Zr₀.₆Sm₀.₄O₁.₈", "formula": "Sm14Zr21O63", "method": "Quenched from the melt with the learned potential PET-MAD, which also gave the vibrations, and relaxed with its cell in r²SCAN (our DFT code). The gap with vibrations is from one snapshot, so its difference from the gap at rest is noisy. A gap is at Γ. It passes over one filled level for every 20 anions, and up to as many empty ones that are spread over fewer than ten atoms. The optical permittivity is from r²SCAN in VASP.", "check_against_measurements": {"summary": "Barriers for holes were compared with 18 photoemission values from three groups, mostly of simple oxides on GaN. A change of insulator within one group's values was 0.63 eV off, against 1.03 eV for predicting no change, but among the metal oxides alone it was hardly better than predicting no change. Barriers for electrons failed the same check (1.6 eV off, no better than no change), and oxynitrides, the interface's own dipole and the other properties are unchecked.", "properties": {"barrier for holes": {"bar": "missed, with an error in a change of 0.63 eV, where 0.5 was allowed and predicting no change gives 1.03", "least_change_taken_as_resolved": "0.65 eV"}}, "failed": {"barrier for electrons": "an error in a change of 1.63 eV, against a bar of 0.50 and 1.60 for predicting no change"}}, "known_limit": "Against 12 measured cases on GaN and SiC, ten of this method's conduction edges were within about 0.8 eV, as often high as low. MgO's was about 3 eV too low, and that of an oxide of Al and Ti 1.5 eV too high. So a change in the barrier for electrons between insulators was no better than predicting none. Where our DFT code holds a lanthanide's 4f shell in the core, it uses pslibrary's PAW files with an added f projector. That projector was set by agreement with VASP, so a repeat in VASP isn't wholly independent.", "caveats": ["The learned potential treated Sm as Y. DFT has Sm with its 4f shell in the core, so the edges leave out any 4f levels.", "By our own rule, a cell is partly crystallised if its cations' strongest Bragg peak is over half a perfect crystal's. Glassy ones have 0.15 to 0.4 of it, and some lie between.", "The hybrid's gaps of these glasses can miss those of real films by about 2 eV either way. Silica's is 9.9 eV against a measured 8.9 (Afanas'ev and Stesmans, 2000), and MgO's barriers on GaN are 2.3 eV for holes and 0.1 for electrons, against a measured 1.2 and 2.8 (Supardan and colleagues, 2019)."], "quench_ps": 13.8, "partly_crystallised": false, "density_g_cm3": 6.09, "optical_permittivity_zz": 4.272, "gap_ev": {"r2scan": 4.222, "hse06": 5.255, "dielectric_dependent_pbe0": 5.869, "dielectric_dependent_pbe0_with_vibrations": 5.467}, "cations": {"Sm": {"anions_around": 7.0, "median_bond_angstrom": 2.418}, "Zr": {"anions_around": 6.143, "median_bond_angstrom": 2.114}}, "largest_force_left_ev_angstrom": 0.037, "structure_from_learned_potential": {"lattice_angstrom": [[11.123, 0.0, 0.0], [0.0, 11.123, 0.0], [0.0, 0.0, 11.123]], "sites_fractional": [["O", 0.2164, 0.7599, 0.6264], ["Zr", 0.1001, 0.025, 0.7805], ["O", 0.8104, 0.0336, 0.7135], ["O", 0.2015, 0.6413, 0.9487], ["Zr", 0.3898, 0.5539, 0.8898], ["Zr", 0.0963, 0.3777, 0.7726], ["O", 0.6327, 0.1803, 0.8069], ["Zr", 0.9687, 0.3963, 0.5359], ["O", 0.8708, 0.6937, 0.3699], ["O", 0.7723, 0.3752, 0.8522], ["Sm", 0.8461, 0.5039, 0.2558], ["O", 0.4181, 0.3338, 0.7468], ["O", 0.4128, 0.1604, 0.9212], ["O", 0.6143, 0.1426, 0.1001], ["O", 0.7219, 0.5651, 0.7128], ["Sm", 0.0087, 0.7659, 0.2281], ["Sm", 0.8416, 0.8573, 0.8374], ["Zr", 0.1562, 0.0142, 0.2159], ["O", 0.1418, 0.3266, 0.1401], ["Zr", 0.1931, 0.543, 0.3789], ["O", 0.2593, 0.956, 0.516], ["O", 0.437, 0.0622, 0.617], ["Zr", 0.6182, 0.2745, 0.429], ["Sm", 0.6042, 0.3968, 0.7373], ["O", 0.3004, 0.4205, 0.9829], ["O", 0.9542, 0.2703, 0.6845], ["O", 0.9876, 0.5075, 0.6883], ["O", 0.0605, 0.8645, 0.8399], ["O", 0.7643, 0.5134, 0.0697], ["Zr", 0.3568, 0.1695, 0.7411], ["O", 0.8237, 0.4818, 0.4865], ["O", 0.9716, 0.1026, 0.8772], ["Sm", 0.6308, 0.9889, 0.6161], ["O", 0.9791, 0.745, 0.6025], ["O", 0.131, 0.7051, 0.3848], ["O", 0.0298, 0.4436, 0.3551], ["O", 0.2512, 0.5381, 0.2144], ["O", 0.1828, 0.2129, 0.7917], ["O", 0.1832, 0.108, 0.053], ["Zr", 0.3569, 0.8747, 0.6633], ["Zr", 0.3029, 0.2476, 0.0455], ["Sm", 0.5969, 0.7773, 0.0732], ["Sm", 0.8886, 0.0748, 0.529], ["O", 0.5534, 0.4602, 0.923], ["O", 0.722, 0.9498, 0.9765], ["O", 0.7505, 0.8022, 0.6749], ["Zr", 0.8218, 0.654, 0.5758], ["O", 0.89, 0.3226, 0.1876], ["Zr", 0.7279, 0.8073, 0.3411], ["Zr", 0.4877, 0.0535, 0.2062], ["O", 0.0506, 0.9293, 0.3509], ["O", 0.5358, 0.3927, 0.5286], ["O", 0.6272, 0.9399, 0.2372], ["O", 0.161, 0.4334, 0.5398], ["O", 0.362, 0.5423, 0.4528], ["O", 0.9237, 0.6732, 0.8681], ["O", 0.7575, 0.948, 0.4566], ["Zr", 0.5692, 0.0488, 0.924], ["Sm", 0.0024, 0.2251, 0.0292], ["O", 0.3305, 0.999, 0.2813], ["O", 0.3781, 0.7489, 0.8025], ["O", 0.0469, 0.9974, 0.6124], ["Sm", 0.5792, 0.7173, 0.7286], ["O", 0.6189, 0.6844, 0.2479], ["O", 0.9838, 0.1051, 0.1918], ["O", 0.0388, 0.4053, 0.9344], ["O", 0.6865, 0.7134, 0.9079], ["Sm", 0.0976, 0.6739, 0.7641], ["Zr", 0.3263, 0.1072, 0.4483], ["O", 0.4619, 0.9402, 0.0503], ["O", 0.5056, 0.8313, 0.5799], ["O", 0.8093, 0.1946, 0.9934], ["O", 0.0029, 0.586, 0.1507], ["O", 0.1775, 0.1628, 0.3482], ["Zr", 0.1472, 0.5121, 0.0702], ["O", 0.4053, 0.2221, 0.1779], ["Zr", 0.1039, 0.8435, 0.5079], ["O", 0.7142, 0.1905, 0.5496], ["Zr", 0.7915, 0.5625, 0.8958], ["O", 0.5056, 0.1385, 0.3841], ["O", 0.6648, 0.6815, 0.4836], ["O", 0.235, 0.4985, 0.7544], ["O", 0.8342, 0.8487, 0.1889], ["O", 0.3083, 0.2493, 0.5637], ["Zr", 0.0348, 0.2684, 0.2892], ["Sm", 0.6769, 0.3396, 0.0433], ["Zr", 0.8204, 0.1935, 0.8068], ["Sm", 0.2971, 0.8245, 0.9759], ["O", 0.5491, 0.9299, 0.7941], ["Sm", 0.5509, 0.5603, 0.3864], ["O", 0.2805, 0.9883, 0.7967], ["O", 0.9407, 0.2391, 0.4408], ["O", 0.4665, 0.5495, 0.709], ["O", 0.4347, 0.6822, 0.0181], ["Sm", 0.7874, 0.0368, 0.1385], ["O", 0.6534, 0.4012, 0.3006], ["Zr", 0.3423, 0.4352, 0.6063], ["O", 0.1578, 0.8583, 0.1257]]}, "structure_after_r2scan": {"lattice_angstrom": [[11.382, -0.217, 0.32], [-0.217, 11.282, -0.207], [0.32, -0.207, 10.694]], "sites_fractional": [["O", 0.2276, 0.7618, 0.602], ["Zr", 0.1152, 0.0011, 0.7778], ["O", 0.7957, 0.0535, 0.6832], ["O", 0.2105, 0.6334, 0.9602], ["Zr", 0.4112, 0.5347, 0.8887], ["Zr", 0.115, 0.3577, 0.7618], ["O", 0.6359, 0.1834, 0.8095], ["Zr", 0.962, 0.4026, 0.555], ["O", 0.8527, 0.699, 0.3589], ["O", 0.7793, 0.3701, 0.8216], ["Sm", 0.8481, 0.4941, 0.2524], ["O", 0.4318, 0.333, 0.7424], ["O", 0.4282, 0.1787, 0.9515], ["O", 0.6266, 0.1631, 0.1939], ["O", 0.7294, 0.5682, 0.6944], ["Sm", 0.9945, 0.7679, 0.2063], ["Sm", 0.8415, 0.8737, 0.8117], ["Zr", 0.1544, 0.0159, 0.2347], ["O", 0.1511, 0.3217, 0.1542], ["Zr", 0.1839, 0.5584, 0.3949], ["O", 0.2157, 0.9903, 0.5746], ["O", 0.4189, 0.0828, 0.6331], ["Zr", 0.5881, 0.2698, 0.3701], ["Sm", 0.6207, 0.3851, 0.6946], ["O", 0.3238, 0.4137, 0.0025], ["O", 0.9742, 0.254, 0.695], ["O", 0.9848, 0.4859, 0.7334], ["O", 0.1208, 0.8493, 0.8529], ["O", 0.7851, 0.5136, 0.0454], ["Zr", 0.349, 0.1803, 0.778], ["O", 0.8264, 0.4755, 0.4838], ["O", 0.9646, 0.0555, 0.8728], ["Sm", 0.6165, 0.0405, 0.5804], ["O", 0.9972, 0.6835, 0.5768], ["O", 0.1301, 0.7164, 0.3574], ["O", 0.0333, 0.4455, 0.3699], ["O", 0.2592, 0.5261, 0.2318], ["O", 0.1711, 0.1931, 0.8338], ["O", 0.2103, 0.1091, 0.0824], ["Zr", 0.3611, 0.8865, 0.6568], ["Zr", 0.3179, 0.2568, 0.0928], ["Sm", 0.6045, 0.7863, 0.0571], ["Sm", 0.9165, 0.052, 0.5073], ["O", 0.567, 0.4607, 0.9124], ["O", 0.707, 0.9715, 0.9757], ["O", 0.7681, 0.8081, 0.6294], ["Zr", 0.8214, 0.6538, 0.5464], ["O", 0.9022, 0.3116, 0.1956], ["Zr", 0.7051, 0.8071, 0.3416], ["Zr", 0.4787, 0.0412, 0.2274], ["O", 0.0367, 0.929, 0.3723], ["O", 0.4881, 0.3823, 0.4771], ["O", 0.6, 0.9248, 0.2435], ["O", 0.1506, 0.4403, 0.5618], ["O", 0.3433, 0.5629, 0.4713], ["O", 0.9318, 0.6957, 0.8564], ["O", 0.7566, 0.981, 0.412], ["Zr", 0.564, 0.0452, 0.9111], ["Sm", 0.0248, 0.2061, 0.018], ["O", 0.3156, 0.9968, 0.3129], ["O", 0.3814, 0.7608, 0.7756], ["O", 0.0016, 0.9292, 0.6476], ["Sm", 0.5809, 0.7252, 0.6938], ["O", 0.6116, 0.6902, 0.2335], ["O", 0.9902, 0.0995, 0.2046], ["O", 0.0698, 0.3922, 0.9414], ["O", 0.7025, 0.7226, 0.8808], ["Sm", 0.1154, 0.6566, 0.7661], ["Zr", 0.3068, 0.12, 0.4765], ["O", 0.4603, 0.9502, 0.0507], ["O", 0.5041, 0.8599, 0.545], ["O", 0.8172, 0.1994, 0.9939], ["O", 0.0144, 0.5775, 0.1527], ["O", 0.1645, 0.1646, 0.3746], ["Zr", 0.1596, 0.5029, 0.0747], ["O", 0.4132, 0.233, 0.2333], ["Zr", 0.0995, 0.8256, 0.5111], ["O", 0.6715, 0.2392, 0.5215], ["Zr", 0.8094, 0.5669, 0.8655], ["O", 0.4904, 0.1128, 0.412], ["O", 0.6442, 0.6663, 0.4752], ["O", 0.252, 0.4864, 0.7687], ["O", 0.8128, 0.8467, 0.1782], ["O", 0.2661, 0.2555, 0.6101], ["Zr", 0.0338, 0.2709, 0.3007], ["Sm", 0.6736, 0.3477, 0.034], ["Zr", 0.825, 0.193, 0.8051], ["Sm", 0.2964, 0.8284, 0.9688], ["O", 0.5546, 0.9359, 0.7711], ["Sm", 0.519, 0.5588, 0.3565], ["O", 0.299, 0.9941, 0.8183], ["O", 0.9349, 0.2446, 0.4601], ["O", 0.4777, 0.5441, 0.695], ["O", 0.4454, 0.682, 0.9936], ["Sm", 0.7854, 0.0467, 0.1641], ["O", 0.6435, 0.4136, 0.2615], ["Zr", 0.3464, 0.4357, 0.6039], ["O", 0.1549, 0.8678, 0.1306]]}, "run_times": ["r²SCAN and HSE06 on the channel's crystal in our DFT code (8 atoms): 8 s on 16 vCPUs (Intel Xeon).", "melt, quench and vibrations of the glass with PET-MAD, 6 runs (98 atoms): 1,006 to 2,335 s each on 4 vCPUs (AMD EPYC, Intel Xeon).", "r²SCAN relaxation of the glass in our DFT code, 6 runs (98 atoms): 217 to 814 s each on 16 vCPUs (Intel Xeon).", "levels of the glass in our DFT code, once with HSE06 and twice with dielectric-dependent PBE0, 6 runs (98 atoms): 356 to 635 s each on 16 vCPUs (Intel Xeon).", "melt and quench of the insulator on the channel with PET-MAD, 10 runs (278 atoms): 809 to 1,934 s each on 16 vCPUs (AMD EPYC, Intel Xeon).", "r²SCAN relaxation of the stack in our DFT code, 10 runs (374 atoms): 261 to 964 s each on 16 vCPUs (Intel Xeon)."]}